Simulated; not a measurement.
{"formula": "LiAgBr2", "space_group": "P-4m2", "property": "band gap", "method": {"name": "HSE06, without phonons or spin–orbit coupling, but for the values that name the coupling", "program": "dft", "known_error": "In our tests on 80 compounds of Cu or Ag, HSE06 missed the measured gap by 0.35 eV on average, and was usually too narrow."}, "structure": {"cell": {"a": 4.237, "c": 5.995}, "sites": [["Li", "1a", 0, 0, 0], ["Ag", "1c", 0.5, 0.5, 0.5], ["Br", "2g", 0, 0.5, 0.2254]], "relaxed_in": "r²SCAN+rVV10", "starting_structure": "a calculated one from the Open Quantum Materials Database"}, "values": {"band_gap_eV": 3.68, "gap_type": "direct", "valence_top_at": "Γ", "conduction_bottom_at": "Γ", "least_direct_gap_eV": 3.68, "band_gap_with_spin_orbit_eV": 3.62}, "ground_state": {"method": "r²SCAN+rVV10", "program": "dft", "energy_above_hull_meV_per_atom": 48, "band_gap_eV": 2.76, "magnetic_order": "none"}, "notes_on_the_results": {"notes": ["The gap with spin–orbit coupling is HSE06's, less the 0.06 eV that the coupling takes from the gap in r²SCAN on this structure."]}, "run_times": {"this_property": ["HSE06 single point with band energies (4 atoms, 108 k-points, bands at 3 k-points): 6 s on 16 vCPUs (AMD EPYC).", "r²SCAN single point, 2 runs (4 atoms): 4 s (96 k-points) and 7 s (392 k-points) on 4 vCPUs (Intel Xeon).", "r²SCAN single point with band energies, 2 runs (4 atoms, 96 k-points): 4 s (bands at 3 k-points) and 6 s (bands at 78 k-points) on 4 vCPUs (Intel Xeon).", "r²SCAN+SOC single point with band energies (4 atoms, 96 k-points, with a search for the band edges over many further k-points): 9 s on 16 vCPUs (AMD EPYC).", "Together these used 5.4 vCPU-minutes.", "Of these, the runs added for a study of the band edges with spin–orbit coupling (methods run: r²SCAN, r²SCAN+SOC) used 3.8 vCPU-minutes.", "A calculation may also rest on runs that weren't added for it."]}}